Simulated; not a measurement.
{"formula": "V2O3F", "space_group": "Amm2", "property": "lattice thermal conductivity", "of": {"temperature_K": 300}, "method": {"name": "the phonons' Boltzmann equation with three-phonon, four-phonon and isotope scattering but none by spins, and wave-like tunnelling between branches, on forces from r²SCAN+U", "program": "The DFT code, phono3py 4.13 and FourPhonon 1.3, with our own scripts for the force constants", "known_error": "In our test of r²SCAN near 300 K on 44 crystals that are bonded in three dimensions, it lay typically 13% above single crystals' measured values and 50% above polycrystals', and one in ten was off by a factor of 2. None of those was a metal or a magnet, or held hydrogen."}, "notes": ["The conductivity is a mean over directions, for the perfect lattice as it is at 0 K, whether or not that survives to this temperature.", "The force constants were fitted to the forces in 244 randomly displaced supercells, with Born charges found by perturbation theory with PBEsol+U, on the crystal as relaxed in that, with a U of 2.4 eV on V.", "The forces are those of the ferromagnetic state that was calculated, at 0 K. Heat that the spins carry is left out, and so is their scattering of phonons. That scattering would lower the lattice's part, above all where the spins are disordered. In our test at 300 K, MnF₂, MnO and MnTe, and NiO and Fe₂O₃ with a U, came out at 0.7 to 1.4 times their measured conductivities, but Cr₂O₃ at 3.4 times.", "The strongest bonds set the cubic forces' share, which says little of a loosely held atom.", "The carriers' medians are weighted by the heat that each mode carries, and that of the free path needn't be the product of the other two. These medians follow whichever modes still carry the heat, so more scattering can raise them.", "The carriers' speed along a direction is only its part that way, and the figures that name no direction are of the mean.", "Branches are counted from the lowest at each wavevector.", "The phonons' mesh has 2,142 wavevectors, and a listed mode's share of the heat is that of all its equivalent wavevectors together. The modes nearest Γ also stand for the longer waves that the mesh misses, so their shares, and those of the lowest frequencies, depend on the mesh.", "Tunnelling between branches is in the conductivity, and is left out of the shares of the heat and of the medians.", "The grains' walls are taken to scatter every phonon. The values by axis within one grain include tunnelling.", "The crystal is taken as perfectly ordered, and any mixing of its elements on one kind of site, as in a solid solution, would usually lower the conductivity, and greatly if their masses differ widely.", "An element's sites are numbered in the order in which the structure lists them.", "The heat capacity and the diffusivity too are the vibrations' alone.", "Wavevectors q are in the reciprocal axes of the conventional cell.", "The remaining notes are on the crystal's structure and ground state.", "In our tests on oxides, the gap in r²SCAN with a U missed measured ones by 0.5 eV on average, and was about as often too wide as too narrow.", "r²SCAN+U can choose the wrong magnetic order, or give one to a crystal that really has none."], "caution": "The crystal's structure or ground state is in some doubt; see the notes after the results.", "values": {"conductivity_W_per_m_K": 17, "conductivity_by_axis_W_per_m_K": {"a": 25, "b": 17, "c": 8.8}, "isotopically_pure_conductivity_W_per_m_K": 17, "conductivity_in_100_nm_grains_W_per_m_K": 12, "conductivity_by_axis_within_one_100_nm_grain_W_per_m_K": {"a": 18, "b": 11, "c": 6.2}, "frequency_below_which_heat_is_carried_in_100_nm_grains_cm-1": {"50%": 155, "90%": 332}, "percent_of_heat_by_the_lowest_three_branches_in_100_nm_grains": 65, "lattice_thermal_diffusivity_mm2_per_s": 5.7, "isochoric_heat_capacity_MJ_per_m3_K": 3.0, "heat_carriers": {"median_free_path_nm": 25, "median_speed_km_per_s": 4.1, "median_lifetime_ps": 5.7, "percent_of_heat_capacity_that_carries_half_the_heat": 2.3}, "heat_carriers_along_the_best_direction": {"median_speed_km_per_s": 3.5, "median_lifetime_ps": 4.7, "percent_of_heat_capacity_that_carries_half_the_heat": 2.0}, "heat_carriers_along_the_worst_direction": {"median_speed_km_per_s": 2.5, "median_lifetime_ps": 6.1, "percent_of_heat_capacity_that_carries_half_the_heat": 0.94}, "frequency_below_which_heat_is_carried_cm-1": {"50%": 126, "90%": 293}, "percent_of_heat_by_frequency_cm-1": {"0 to 50": 13, "50 to 100": 26, "100 to 150": 21, "150 to 200": 16, "200 to 250": 9, "250 to 300": 5, "300 to 350": 4, "350 to 400": 2, "over 400": 3}, "percent_of_heat_by_branch": {"1": 22, "2": 29, "3": 22, "4": 8, "5": 5, "6": 2, "7 to 18": 11}, "modes_that_carry_the_most_heat": [{"branch": 3, "at": "q = (1/17, 0, 0)", "equivalent_wavevectors": 2, "frequency_cm-1": 59, "speed_km_per_s": 8.8, "lifetime_ps": 64, "percent_of_heat": 3.4}, {"branch": 3, "at": "q = (1/17, 1/9, 0)", "equivalent_wavevectors": 4, "frequency_cm-1": 79, "speed_km_per_s": 8.8, "lifetime_ps": 20, "percent_of_heat": 1.7}, {"branch": 3, "at": "q = (0, 1/9, 1/7)", "equivalent_wavevectors": 4, "frequency_cm-1": 67, "speed_km_per_s": 8.6, "lifetime_ps": 19, "percent_of_heat": 1.7}, {"branch": 3, "at": "q = (1/17, 1/9, 1/7)", "equivalent_wavevectors": 8, "frequency_cm-1": 89, "speed_km_per_s": 8.0, "lifetime_ps": 11, "percent_of_heat": 1.5}, {"branch": 1, "at": "q = (0, 1/9, 0)", "equivalent_wavevectors": 2, "frequency_cm-1": 18, "speed_km_per_s": 3.1, "lifetime_ps": 260, "percent_of_heat": 1.5}, {"branch": 2, "at": "q = (1/17, 0, 0)", "equivalent_wavevectors": 2, "frequency_cm-1": 31, "speed_km_per_s": 4.7, "lifetime_ps": 96, "percent_of_heat": 1.4}, {"branch": 3, "at": "q = (0, 1/9, 0)", "equivalent_wavevectors": 2, "frequency_cm-1": 60, "speed_km_per_s": 10.0, "lifetime_ps": 24, "percent_of_heat": 1.4}, {"branch": 1, "at": "q = (0, 0, 1/7)", "equivalent_wavevectors": 2, "frequency_cm-1": 21, "speed_km_per_s": 3.0, "lifetime_ps": 180, "percent_of_heat": 1.3}], "heat_capacity_weighted_anharmonic_linewidth_percent_of_frequency": 1.2, "cubic_forces_at_classical_thermal_displacements_percent_of_harmonic": 17, "four_phonon_percent_of_heat_carrying_phonons_scattering": 6, "tunnelling_percent_of_conductivity": 2}, "structure": {"cell": {"a": 2.984, "b": 6.293, "c": 6.684}, "sites": [["V", "2a", 0, 0, 0], ["V", "2b", 0.5, 0, 0.4554], ["O", "2a", 0, 0, 0.2628], ["O", "4e", 0.5, 0.1942, 0.9601], ["F", "2a", 0, 0, 0.6617]], "relaxed_in": "r²SCAN+U (U = 1 eV on V)", "starting_structure": "a calculated one from the Alexandria database"}, "ground_state": {"method": "r²SCAN+U", "program": "dft", "energy_above_hull_meV_per_atom": 5, "magnetic_order": "ferromagnetic"}, "notes_on_the_results": {"notes": ["The conductivity would be 6% higher without four-phonon scattering, and 2% lower in the relaxation-time approximation.", "Our own correction for the longest sound waves, which phono3py's mesh samples poorly, gives 9% of the conductivity.", "By the fitted force constants, the lowest optical mode at Γ is 135 cm⁻¹, with 58% of its kinetic energy on O (39% on O2 and 19% on O1) and 40% on F; and the lowest mode of the waves that double the cell, at the zone-boundary point q = (0, 0, 1), is 101 cm⁻¹, moving the atoms mostly along c, with 77% of its kinetic energy on V (41% on V1 and 36% on V2) and 16% on O. A mode can be low because its atoms are heavy, so these shares needn't show which atom is held most loosely.", "A separate calculation of its harmonic spectrum, by frozen waves, found no imaginary mode at its own wavevectors.", "The remaining notes are on the crystal's structure and ground state.", "The crystal lies 5 meV per atom above another structure of this formula, one from the Materials Project in space group Imma."]}, "run_times": {"this_property": ["Drawing of randomly displaced supercells: 2 s on 4 vCPUs (AMD EPYC).", "r²SCAN+U single point, 248 runs (spin-polarised): from 18 s (18 atoms, 100 k-points) to 3.6 min (30 atoms, 108 k-points) on 16 vCPUs, summing to 4.2 h.", "PBEsol+U single point, 6 runs (6 atoms, spin-polarised): from 5 s (72 k-points, light settings) to 19 s (576 k-points) on 4 vCPUs (Intel Xeon), summing to 59 s.", "PBEsol+U search for the lowest filling of the orbitals, 2 runs (6 atoms, 54 k-points, spin-polarised, light settings): 5 to 25 s each on 4 vCPUs (Intel Xeon).", "PBEsol+U relaxation (6 atoms, 300 k-points, spin-polarised, 6 steps): 22 s on 4 vCPUs (Intel Xeon).", "PBEsol+U single point with band energies, 3 runs (6 atoms, 576 k-points, spin-polarised): from 17 s (bands at 51 k-points) to 25 s (bands at 325 k-points) on 4 vCPUs (Intel Xeon), summing to 60 s.", "PBEsol+U DFPT permittivity and Born charges with their ground state (6 atoms, 576 k-points, further k-points of its own for the field's response, spin-polarised): 51 s on 16 vCPUs (Intel Xeon).", "phono3py and FourPhonon, phonon Boltzmann transport with three-phonon scattering and randomly sampled four-phonon processes, after a fit of force constants to given forces (6 atoms, 2,142 three-phonon q-points): 5.4 min on 16 vCPUs (AMD EPYC).", "Together these used 69 vCPU-hours."]}}